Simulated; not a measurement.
{"formula": "BaSbBr", "space_group": "P2_1/m", "property": "Bader charges", "method": {"name": "r²SCAN+rVV10, with Bader's analysis of the density", "program": "our DFT code", "known_error": "In our tests on over 100 crystals, our DFT code's and VASP's mean charges of an element differed by 0.01 e in the median, and by about 0.3 e at most, in perchlorates, where our DFT code's match a calculation with all the electrons."}, "notes": ["A Bader charge is not an oxidation state: in a salt it's usually smaller, and in an alloy it also counts how the atoms share the space.", "Our own script averages the atoms' charges, and gives any maximum of the density on a bond between two like atoms of a non-metal or metalloid to those atoms.", "Electrons between the atoms, as in an electride, count as an atom's unless the density has a maximum there.", "The values leave out spin–orbit coupling.", "The remaining notes are on the crystal's structure and ground state.", "The ground state's two gaps alone don't show whether spin–orbit coupling has inverted the bands."], "caution": "The crystal's structure or ground state is in some doubt; see the notes after the results.", "structure": {"cell": {"a": 4.576, "b": 4.437, "c": 9.991, "beta": 91.29}, "sites": [["Ba", "2e", 0.2369, 0.25, 0.2785], ["Sb", "2e", 0.7094, 0.25, 0.004], ["Br", "2e", 0.2563, 0.25, 0.6182]], "relaxed_in": "r²SCAN+rVV10", "starting_structure": "a calculated one from the Alexandria database"}, "values": {"mean_charges_e": {"Ba": 1.4, "Sb": -0.59, "Br": -0.81}, "mean_basin_volumes_Å3": {"Ba": 27.4, "Sb": 36.9, "Br": 37.2}}, "ground_state": {"method": "r²SCAN+rVV10", "program": "our DFT code", "energy_above_hull_meV_per_atom": 0, "magnetic_order": "none"}, "notes_on_the_results": {"notes": ["The remaining notes are on the crystal's structure and ground state.", "The ground state's bands, in r²SCAN+rVV10, touch or overlap only slightly, and that functional can close a real gap."]}, "run_times": {"this_property": ["Our DFT code, r²SCAN+rVV10 single point with Bader charges (6 atoms, 196 k-points): 30 s on 4 vCPUs (Intel Xeon)."]}}